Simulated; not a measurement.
{"formula": "La2Pd2Pt4Si", "space_group": "I4/mmm", "property": "plasma frequency and Fermi velocity", "method": {"name": "r²SCAN", "program": "The DFT code and BoltzTraP2 26.3.1", "known_error": "In our tests on 28 metals, its plasma frequencies missed the measured ones by 13% in the median and were mostly too high, most of all in the magnets Fe and FeSn, at 1.7 and 2.6 times the measured."}, "notes": ["BoltzTraP2 interpolated the bands from 288 irreducible k-points. The sums over the Fermi surface are at 300 K, without spin–orbit coupling. The plasma frequency is Drude's, unscreened. All electrons are taken to have one mean free path λ, which isn't calculated. Correlations that make electrons heavier are left out."], "structure": {"cell": {"a": 6.228, "c": 8.787}, "sites": [["La", "4d", 0, 0.5, 0.25], ["Pd", "4e", 0, 0, 0.2747], ["Pt", "8h", 0.269, 0.269, 0], ["Si", "2a", 0, 0, 0]], "relaxed_in": "r²SCAN", "starting_structure": "a calculated one from the Alexandria database"}, "values": {"plasma_frequency_eV": 3.23, "rms_fermi_velocity_1e5_m_per_s": 4.11, "resistivity_times_mean_free_path_1e-16_ohm_m2": 21.9, "lowest_plasma_frequency_eV": 2.97, "highest_plasma_frequency_eV": 3.36, "resistivity_times_mean_free_path_along_best_axis_1e-16_ohm_m2": 20.4, "resistivity_times_mean_free_path_along_worst_axis_1e-16_ohm_m2": 25.6}, "ground_state": {"method": "r²SCAN", "program": "dft", "energy_above_hull_meV_per_atom": 51, "magnetic_order": "none"}, "notes_on_the_results": {"notes": ["The plasma frequency is 3.36 eV in the ab plane and 2.97 along c, with a root mean square of 3.23. On their own k-mesh, these sums have 0.45 states per eV and atom at the Fermi level.", "The resistivity times λ is 20.4 × 10⁻¹⁶ Ω m² in the ab plane and 25.6 along c, with a harmonic mean of 21.9."]}, "run_times": {"this_property": ["r²SCAN single point with band energies (9 atoms, 7×7×7 k-mesh, bands at 50 k-points): 18 s on 4 vCPUs (AMD EPYC).", "r²SCAN single point with band energies, 4 runs (9 atoms, 7×7×7 k-mesh): from 7 s (bands at 126 k-points) to 18 s (bands at 320 k-points) on 16 vCPUs (AMD EPYC), summing to 51 s.", "BoltzTraP2, band interpolation and Boltzmann transport, 3 runs (9 atoms, 4 bands): from 5 s (50 irreducible k-points) to 8 s (288 irreducible k-points) on 4 vCPUs (AMD EPYC), summing to 20 s.", "Together these used 16 vCPU-minutes."]}}